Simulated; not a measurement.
{"formula": "LiCa2IO6", "space_group": "R-3", "property": "spin–orbit splittings at the band edges", "method": {"name": "r²SCAN with spin–orbit coupling", "program": "dft", "known_error": "In our tests on 11 semiconductors with no atom heavier than tellurium, r²SCAN's split-off energies were typically 5% under the measured ones (in Carrier and Wei, arXiv:cond-mat/0403409), while its gaps are usually too narrow, and its spin splittings have had only one test against measurement (Sakano et al., arXiv:1205.3005)."}, "notes": ["The bands, and so the gap, were made self-consistent with spin–orbit coupling, with no atom moved.", "The crystal has an inversion, which with time reversal keeps every level twofold, so no band's spins are split.", "Coordinates of k are in the reciprocal axes of the conventional cell.", "The remaining notes are on the crystal's structure and ground state.", "The gap in r²SCAN is typically 20 to 30% too narrow, by our tests."], "values": {"r²SCAN_gap_without_the_coupling_eV": 3.86, "r²SCAN_gap_with_the_coupling_eV": 3.87, "valence_top_at": "zone-boundary point k = (0, 0.5, 1)", "conduction_bottom_at": "Γ", "valence_spin_splitting_meV": 0, "valence_spin_splitting_coefficient_α_eV_Å": 0, "conduction_spin_splitting_meV": 0, "conduction_spin_splitting_coefficient_α_eV_Å": 0}, "structure": {"cell": {"a": 5.529, "c": 13.173}, "sites": [["Li", "3a", 0, 0, 0], ["Ca", "6c", 0, 0, 0.2528], ["I", "3b", 0, 0, 0.5], ["O", "18f", 0.0259, 0.4353, 0.2483]], "relaxed_in": "r²SCAN", "starting_structure": "a calculated one from the Alexandria database"}, "ground_state": {"method": "r²SCAN", "program": "dft", "energy_above_hull_meV_per_atom": 22, "magnetic_order": "none"}, "notes_on_the_results": {"notes": ["Without the coupling, neither edge is a threefold level that lies clear of the other bands, so no split-off energy is given.", "The remaining notes are on the crystal's structure and ground state.", "The crystal lies 22 meV per atom above another structure of this formula, one built by analogy with a form of NaCa₂IO₆, in space group P2_1/c."]}, "run_times": {"this_property": ["r²SCAN+SOC single point with band energies (10 atoms, 80 k-points, with a search for the band edges over many further k-points): 9 s on 16 vCPUs (Intel Xeon)."]}}